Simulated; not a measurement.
{"formula": "Cs2PaUSe6", "space_group": "Fm-3m", "property": "band gap", "method": {"name": "HSE06, without phonons or spin–orbit coupling", "program": "dft", "known_error": "We have no test on such magnets, and in our tests on four magnetic dioxides of actinides HSE06 missed the measured gap by 0.3 eV on average."}, "notes": ["Whether the gap is direct is judged in the zone of the magnetic cell, which is twice as large as the crystal's primitive cell and folds its bands.", "Spin–orbit coupling, which is left out, splits a partly filled f shell, and may change this gap markedly.", "The remaining notes are on the crystal's structure and ground state.", "Few compounds of Pa have been made, so a missing competing phase is likelier than usual.", "A partly filled 5f shell has several states in r²SCAN, and a calculation can end in one that is up to 0.1 eV per atom above the lowest, with another gap and another ranking of the magnetic orders.", "The ground state's moments on uranium are the spins alone, without the orbital moments that spin–orbit coupling brings. The real moments on uranium, and their order, may be quite different, or they may vanish.", "r²SCAN puts the filled 5f levels of uranium too high and the empty ones too low, so the real gap may be much wider than r²SCAN's.", "r²SCAN+rVV10 can choose the wrong magnetic order, or give one to a crystal that really has none."], "caution": "The crystal's structure or ground state is in some doubt; see the notes after the results.", "structure": {"cell": {"a": 10.948}, "sites": [["Cs", "8c", 0.25, 0.25, 0.25], ["Pa", "4a", 0, 0, 0], ["U", "4b", 0.5, 0.5, 0.5], ["Se", "24e", 0.2508, 0, 0]], "relaxed_in": "r²SCAN+rVV10", "starting_structure": "a calculated one from the Alexandria database"}, "values": {"band_gap_eV": 1.03, "gap_type": "direct", "least_direct_gap_eV": 1.03, "band_gap_with_spin_orbit_eV": null}, "ground_state": {"method": "r²SCAN+rVV10", "program": "dft", "energy_above_hull_meV_per_atom": 1, "band_gap_eV": 0.56, "band_gap_with_spin_orbit_eV": 0.39, "magnetic_order": "antiferromagnetic"}, "notes_on_the_results": {"notes": ["HSE06 with spin–orbit coupling isn't set up here for magnets. The change that the coupling makes in r²SCAN+rVV10 would leave a gap of 0.86 eV, but what it does to this partly filled shell there needn't hold in HSE06.", "The remaining notes are on the crystal's structure and ground state.", "The ground state's band edges weren't searched for again with spin–orbit coupling, so its gap with that may be too wide."]}, "run_times": {"this_property": ["HSE06 single point with band energies, 2 runs (20 atoms, 16 k-points, bands at 3 k-points, spin-polarised): 5.4 to 12 min each on 32 vCPUs (Intel Xeon).", "PBEsol+U single point, 2 runs (20 atoms, 4 k-points, spin-polarised): 47 to 58 s each on 4 vCPUs (Intel Xeon).", "PBEsol+U search for the lowest filling of the orbitals (20 atoms, 4 k-points, spin-polarised, light settings): 3.0 min on 4 vCPUs (Intel Xeon).", "Together these used 9.4 vCPU-hours."]}}